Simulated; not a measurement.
{"formula": "LiCoAs", "space_group": "P4/nmm", "property": "electric field gradients and quadrupole couplings", "method": {"name": "r²SCAN", "program": "dft", "known_error": "In our tests on 74 crystals, none a known magnet or with a U, 83 quadrupole couplings lay typically 10% from the measured ones, but small ones can be far off, and in four salts with nearly degenerate d orbitals Fe's Mössbauer splittings were mostly 1.6 to 3 times too large."}, "notes": ["The gradients are for atoms at rest. Vzz is the tensor's principal value of largest size. A coupling is the size of eQVzz/h, for the isotope's tabulated quadrupole moment Q (Stone, IAEA, INDC(NDS)-0833, 2021).", "The gradients are those of the magnetic state, whose order, uneven filling of the orbitals or slight distortion can give a site a gradient or an asymmetry that the structure's symmetry forbids. Where it makes a site's atoms differ, the largest is given. An NQR line leaves out the hyperfine field of that order, which would split it.", "The remaining notes are on the crystal's structure and ground state.", "r²SCAN can give a metal moments that are too large, or that the real one lacks, and can choose the wrong order."], "caution": "Some of these results are doubtful; see the notes after them.", "structure": {"origin_choice": 2, "cell": {"a": 3.782, "c": 6.019}, "sites": [["Li", "2c", 0.25, 0.25, 0.3297], ["Co", "2a", 0.75, 0.25, 0], ["As", "2c", 0.25, 0.25, 0.7755]], "relaxed_in": "r²SCAN", "starting_structure": "a calculated one from the Materials Project"}, "values": {"sites": {"Li": {"Vzz_1e21_V_per_m2": -0.06, "asymmetry": 0.07, "isotope": "7Li", "quadrupole_coupling_size_MHz": 0.062, "highest_NQR_line_MHz": 0.031}, "Co": {"Vzz_1e21_V_per_m2": 0.99, "asymmetry": 0.64, "isotope": "59Co", "quadrupole_coupling_size_MHz": 10.0, "highest_NQR_line_MHz": 2.06}, "As": {"Vzz_1e21_V_per_m2": -3.84, "asymmetry": 0.32, "Vzz_axis": "along c", "isotope": "75As", "quadrupole_coupling_size_MHz": 28.9, "highest_NQR_line_MHz": 14.7}}}, "ground_state": {"method": "r²SCAN", "program": "dft", "energy_above_hull_meV_per_atom": 0, "magnetic_order": "antiferromagnetic"}, "notes_on_the_results": {"notes": ["By Löwdin's projections, As's p orbital along the axis of Vzz holds 1.40 electrons, and the two across it 1.35 each on average. These counts move charge from anions to cations, so they compare only between sites with like neighbours, and to about 0.03 electron. In our tests an imbalance of under 0.2 electron followed the gradient poorly.", "At Li and Co, a coarser mesh of k-points may change the gradient by up to a quarter, or by 0.04 × 10²¹ V/m² where it is small.", "The remaining notes are on the crystal's structure and ground state.", "In its magnetic order, a distortion strains the crystal by up to 1.2%, which is averaged out in the structure that is given."]}, "run_times": {"this_property": ["r²SCAN single point with electric field gradients, 2 runs (12 atoms, spin-polarised): 21 s (480 k-points) and 30 s (1,152 k-points) on 16 vCPUs (AMD EPYC).", "r²SCAN single point (12 atoms, 600 k-points, spin-polarised): 30 s on 16 vCPUs (AMD EPYC).", "Together these used 22 vCPU-minutes."]}}